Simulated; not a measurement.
{"formula": "Rb3La2UTe6", "space_group": "C2/m", "property": "Bader charges", "method": {"name": "r²SCAN+rVV10, with Bader's analysis of the density", "program": "our DFT code", "known_error": "In our tests on over 100 crystals, our DFT code's and VASP's mean charges of an element differed by 0.01 e in the median, and by about 0.3 e at most, in perchlorates, where our DFT code's match a calculation with all the electrons."}, "notes": ["A Bader charge is not an oxidation state: in a salt it's usually smaller, and in an alloy it also counts how the atoms share the space.", "Our own script averages the atoms' charges, and gives any maximum of the density on a bond between two like atoms of a non-metal or metalloid to those atoms.", "The values leave out spin–orbit coupling.", "The remaining notes are on the crystal's structure and ground state.", "A partly filled 5f shell has several states in r²SCAN, and a calculation can end in one that is up to 0.1 eV per atom above the lowest, with another gap and another ranking of the magnetic orders.", "The ground state's moments on uranium are the spins alone, without the orbital moments that spin–orbit coupling brings. The real moments on uranium, and their order, may be quite different, or they may vanish.", "With moments on an open 5f shell, the gap in r²SCAN+rVV10 was typically one to two thirds of HSE06's in our tests, both without spin–orbit coupling, which may narrow them.", "With spin–orbit coupling a gap in r²SCAN+rVV10 is usually too narrow, so it needn't be nearer the real one than the gap without.", "r²SCAN+rVV10 can choose the wrong magnetic order, or give one to a crystal that really has none."], "caution": "The crystal's structure or ground state is in some doubt; see the notes after the results.", "structure": {"cell": {"a": 8.113, "b": 14.053, "c": 8.847, "beta": 107.8}, "sites": [["Rb", "2a", 0, 0, 0], ["Rb", "4g", 0, 0.332, 0], ["La", "4h", 0, 0.1665, 0.5], ["U", "2d", 0, 0.5, 0.5], ["Te", "4i", 0.2406, 0, 0.7097], ["Te", "8j", 0.2344, 0.3353, 0.7091]], "relaxed_in": "r²SCAN+rVV10", "starting_structure": "a calculated one from the Alexandria database"}, "values": {"mean_charges_e": {"Rb": 0.78, "La": 1.76, "U": 1.74, "Te": -1.27}, "mean_basin_volumes_Å3": {"Rb": 30.1, "La": 24.0, "U": 25.0, "Te": 52.8}}, "ground_state": {"method": "r²SCAN+rVV10", "program": "our DFT code", "energy_above_hull_meV_per_atom": 0, "magnetic_order": "ferromagnetic", "kind_of_order_is_decided_in_this_method": false}, "notes_on_the_results": {"notes": ["The remaining notes are on the crystal's structure and ground state.", "The magnetic order is undecided, since the lowest states are too close to rank with confidence.", "The gap depends on the order: in r²SCAN+rVV10 and on the same k-points, another state, with opposed spins and no net moment, has a gap that is 0.05 eV wider.", "The magnetic order is in doubt, since the runs that ranked the orders may have filled the orbitals differently."]}, "run_times": {"this_property": ["Our DFT code, r²SCAN+rVV10 single point with Bader charges (12 atoms, 100 k-points, spin-polarised): 4.5 min on 16 vCPUs (Intel Xeon)."]}}